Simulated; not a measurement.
{"formula": "YZrO3", "space_group": "C2", "property": "phonon spectrum", "method": {"name": "harmonic phonons by finite displacements in r²SCAN", "program": "The DFT code for the forces and phonopy 4.13 for the interpolation, with our own scripts for the force constants and sums", "known_error": "In our tests of r²SCAN on insulators without moments, the highest optical frequency at Γ, without any longitudinal shift, was typically 1.3% from the measured one (91 crystals) and the entropy at 298 K 1.2% (62), with nine in ten within about 6 and 4%, but one soft polar mode was 30% too low."}, "notes": ["The force constants are from frozen waves at 6 distinct wavevectors, on a superlattice that is at least 17 Å across.", "The LO–TO splitting is from Born charges and ε∞ found by perturbation theory with r²SCAN.", "The optical frequencies at Γ are without the shift of the longitudinal modes.", "The sums over the modes are given whether or not the crystal survives to each temperature, and leave out anharmonicity and thermal expansion.", "An instability between the calculated wavevectors could be missed, as could a weak one to a uniform strain.", "The Debye temperature is that of a Debye spectrum with the same mean frequency, and can lie far from the usual one, which rests on the sound waves.", "The dispersion's lines are in the reciprocal axes of the conventional cell, and run from Γ up to the wave that doubles the primitive cell. A point with * is interpolated, which is least sure for the lowest branches, and can make a real mode imaginary. At ζ = 0 the longitudinal modes have their shift for that direction. Only the lowest and the highest modes are listed, and … stands for the rest.", "Wavevectors q are in the reciprocal axes of the conventional cell."], "caution": "The crystal's structure or ground state is in some doubt; see the notes after the results.", "structure": {"cell": {"a": 14.656, "b": 10.292, "c": 10.336, "beta": 134.8}, "sites": [["Y", "2a", 0, 0, 0], ["Y", "2a", 0, 0.4982, 0], ["Y", "4c", 0.0213, 0.2134, 0.7583], ["Y", "4c", 0.0207, 0.7142, 0.2826], ["Y", "4c", 0.2316, 0.9823, 0.461], ["Zr", "2b", 0, 0.4646, 0.5], ["Zr", "2b", 0, 0.968, 0.5], ["Zr", "4c", 0.2286, 0.4822, 0.9979], ["Zr", "4c", 0.2363, 0.7163, 0.7608], ["Zr", "4c", 0.2386, 0.215, 0.7173], ["O", "4c", 0.1135, 0.8464, 0.2172], ["O", "4c", 0.1161, 0.3515, 0.0067], ["O", "4c", 0.1187, 0.338, 0.4819], ["O", "4c", 0.1232, 0.1407, 0.2397], ["O", "4c", 0.1254, 0.5916, 0.5353], ["O", "4c", 0.1281, 0.6257, 0.9997], ["O", "4c", 0.1304, 0.086, 0.7255], ["O", "4c", 0.1304, 0.8399, 0.786], ["O", "4c", 0.1444, 0.5833, 0.2758], ["O", "4c", 0.1478, 0.8501, 0.5417], ["O", "4c", 0.1502, 0.0765, 0.0107], ["O", "4c", 0.1603, 0.3518, 0.7804]], "relaxed_in": "r²SCAN", "starting_structure": "a calculated one from the Alexandria database"}, "values": {"has_imaginary_modes": false, "highest_frequency_cm-1": 631, "optical_frequencies_at_gamma_cm-1": [67, 116, 117, 118, 122, 128, 130, 131, 132, 133, 136, 139, 143, 143, 145, 148, 149, 155, 159, 164, 168, 169, 174, 177, 177, 183, 184, 191, 191, 194, 207, 216, 219, 221, 224, 228, 232, 232, 233, 235, 238, 248, 250, 254, 264, 269, 277, 279, 280, 290, 301, 303, 309, 310, 311, 318, 318, 322, 325, 326, 331, 333, 337, 339, 343, 345, 349, 349, 354, 354, 364, 370, 373, 377, 382, 386, 386, 392, 398, 404, 406, 413, 416, 418, 422, 427, 435, 440, 445, 445, 453, 453, 462, 472, 474, 477, 489, 490, 495, 497, 506, 513, 526, 540, 546, 551, 561, 563, 564, 587, 590, 597, 611, 614, 619, 621, 622], "highest_longitudinal_frequency_at_gamma_cm-1": 631, "frequencies_at_zone_boundary_cm-1": {"q = (1, 0, 0)": [58, 92, 98, 99, 102, 104, 108, 110, 115, 116, 118, 121, 128, 130, 133, 137, 139, 140, 142, 145, 149, 157, 160, 161, 168, 180, 186, 188, 191, 194, 196, 201, 209, 210, 214, 215, 223, 227, 228, 232, 234, 241, 243, 244, 246, 256, 256, 264, 270, 271, 275, 284, 289, 291, 297, 299, 302, 305, 307, 311, 311, 317, 322, 327, 331, 334, 339, 342, 343, 350, 355, 356, 363, 368, 373, 374, 376, 386, 388, 389, 393, 396, 406, 408, 408, 415, 422, 433, 436, 441, 442, 445, 448, 459, 464, 468, 476, 478, 487, 493, 497, 498, 508, 515, 525, 528, 544, 552, 554, 556, 567, 572, 599, 600, 605, 612, 614, 619, 622, 628], "q = (1, 0, 1/2)": [60, 83, 84, 87, 89, 110, 111, 118, 123, 124, 130, 131, 134, 136, 138, 141, 143, 148, 149, 153, 155, 158, 163, 164, 166, 166, 173, 174, 178, 179, 187, 190, 201, 202, 205, 206, 217, 219, 228, 235, 236, 239, 250, 253, 256, 260, 261, 268, 269, 272, 279, 283, 284, 288, 298, 303, 311, 312, 315, 320, 324, 326, 329, 332, 335, 336, 343, 345, 346, 348, 355, 357, 362, 363, 370, 376, 376, 385, 389, 393, 395, 396, 403, 408, 409, 420, 427, 427, 430, 438, 440, 450, 453, 459, 459, 467, 478, 480, 483, 487, 491, 504, 506, 513, 526, 530, 548, 555, 564, 567, 567, 570, 579, 602, 605, 609, 612, 619, 620, 626], "q = (1/2, 1/2, 1/2)": [61, 80, 82, 86, 89, 106, 113, 118, 124, 125, 127, 130, 132, 135, 139, 143, 145, 148, 149, 152, 155, 158, 159, 163, 166, 169, 172, 175, 181, 189, 191, 193, 194, 198, 208, 212, 218, 222, 234, 236, 238, 242, 247, 250, 257, 260, 261, 267, 269, 274, 279, 286, 291, 292, 294, 299, 305, 308, 312, 315, 322, 327, 330, 332, 337, 338, 344, 348, 349, 352, 356, 360, 363, 364, 367, 375, 381, 384, 387, 391, 394, 398, 404, 408, 414, 417, 422, 430, 434, 435, 441, 444, 446, 451, 460, 464, 475, 479, 484, 485, 495, 503, 511, 521, 523, 533, 542, 553, 554, 560, 567, 577, 592, 594, 606, 610, 613, 614, 624, 626], "q = (1/2, 1/2, 0)": [62, 79, 81, 84, 87, 108, 113, 120, 124, 127, 129, 130, 133, 137, 141, 143, 145, 146, 149, 151, 153, 158, 159, 162, 166, 168, 170, 172, 185, 187, 190, 192, 196, 200, 208, 212, 221, 224, 225, 232, 234, 242, 244, 249, 254, 258, 269, 271, 272, 278, 279, 282, 288, 289, 292, 304, 308, 311, 314, 317, 318, 323, 326, 330, 333, 338, 346, 348, 351, 354, 359, 360, 366, 369, 370, 377, 379, 384, 388, 391, 392, 397, 400, 404, 407, 414, 417, 432, 435, 439, 445, 447, 450, 454, 461, 464, 471, 478, 484, 489, 493, 498, 515, 518, 526, 530, 538, 552, 561, 562, 574, 577, 579, 598, 609, 610, 615, 617, 621, 626], "q = (0, 0, 1/2)": [65, 79, 81, 84, 86, 109, 112, 117, 124, 125, 127, 129, 137, 139, 140, 142, 143, 148, 150, 153, 155, 156, 160, 161, 167, 168, 175, 179, 186, 187, 192, 197, 199, 202, 205, 214, 217, 219, 225, 230, 235, 241, 248, 252, 257, 259, 262, 268, 268, 271, 280, 282, 283, 287, 300, 301, 308, 310, 318, 320, 322, 324, 327, 331, 334, 336, 341, 346, 350, 352, 355, 356, 362, 369, 375, 379, 380, 383, 384, 389, 394, 397, 398, 412, 413, 420, 426, 426, 432, 437, 442, 444, 452, 456, 461, 465, 474, 478, 479, 490, 494, 505, 513, 517, 527, 529, 539, 550, 553, 560, 570, 578, 581, 599, 604, 613, 614, 620, 622, 626]}, "dispersion_cm-1": {"(ζ, 0, 0)": {"ζ = 0": [0, 0, 0, 72, 117, 117, 120, 122, 128, 129, 131, 132, 133, 137, 139, 143, 143, "…", 611, 615, 621, 621, 627], "ζ = 1/2*": [57, 60, 67, 105, 110, 112, 114, 118, 122, 124, 124, 128, 129, 131, 136, "…", 609, 618, 619, 619, 627], "ζ = 1": [58, 92, 98, 99, 102, 104, 108, 110, 115, 116, 118, 121, 128, 130, 133, "…", 612, 614, 619, 623, 628]}, "(0, ζ, 0)": {"ζ = 0": [0, 0, 0, 67, 116, 117, 118, 122, 128, 130, 131, 133, 133, 136, 139, 143, 143, "…", 612, 615, 619, 622, 622], "ζ = 1/2*": [53, 64, 69, 105, 108, 108, 113, 115, 119, 120, 125, 127, 129, 134, 136, "…", 612, 615, 617, 622, 626], "ζ = 1": [58, 92, 98, 99, 102, 104, 108, 110, 115, 116, 118, 121, 128, 130, 133, "…", 612, 614, 619, 623, 628]}, "(0, 0, ζ)": {"ζ = 0": [0, 0, 0, 76, 117, 118, 120, 122, 128, 129, 131, 132, 133, 136, 139, 143, 143, "…", 611, 615, 620, 621, 631], "ζ = 1/4*": [43, 45, 70, 77, 108, 110, 115, 118, 121, 124, 132, 133, 134, 137, 138, "…", 610, 616, 618, 622, 629], "ζ = 1/2": [65, 79, 81, 84, 86, 109, 112, 117, 124, 125, 127, 129, 137, 139, 140, "…", 613, 613, 620, 622, 626]}}, "density_of_states": {"bin_width_cm-1": 40, "percent_of_modes": [0, 2, 5, 12, 9, 7, 8, 8, 10, 8, 7, 7, 5, 4, 4, 5]}, "mean_frequency_cm-1": 324, "mean_frequency_by_element_cm-1": {"Y": 198, "Zr": 199, "O": 408}, "debye_temperature_of_the_mean_frequency_K": 622, "widest_gap_cm-1": 0, "zero_point_energy_meV_per_atom": 60.3, "vibrational_free_energy_meV_per_atom": {"50 K": 60, "100 K": 59, "200 K": 50, "298 K": 33, "600 K": -55, "1000 K": -229}, "vibrational_entropy_J_per_K_mol_atoms": {"50 K": 0.9, "100 K": 4.3, "200 K": 12.6, "298 K": 19.9, "600 K": 35.3, "1000 K": 47.6}, "isochoric_heat_capacity_J_per_K_mol_atoms": {"50 K": 2.5, "100 K": 7.9, "200 K": 16.1, "298 K": 20.0, "600 K": 23.5, "1000 K": 24.4}, "isochoric_specific_heat_at_298_K_J_per_g_K": 0.438, "mean_on_site_force_constant_N_per_m": {"Y": 244, "Zr": 267, "O": 172}, "rms_displacement_along_one_axis_at_298_K_Å": {"Y": 0.061, "Zr": 0.066, "O": 0.075}, "rms_displacement_along_one_axis_at_0_K_Å": {"Y": 0.034, "Zr": 0.034, "O": 0.055}, "rms_displacement_by_axis_at_298_K_Å": {"Y": {"a": 0.061, "b": 0.063, "c": 0.061}, "Zr": {"a": 0.06, "b": 0.061, "c": 0.07}, "O": {"a": 0.074, "b": 0.074, "c": 0.075}}}, "ground_state": {"method": "r²SCAN", "program": "dft", "energy_above_hull_meV_per_atom": 87, "magnetic_order": "none"}, "notes_on_the_results": {"notes": ["The zone's boundary is listed only where a wave doubles the cell. The softest mode there has 84% of its kinetic energy on Zr. Zr moves furthest.", "The spectrum has no gap wider than 6 cm⁻¹.", "The remaining notes are on the crystal's structure and ground state.", "Learned potentials relaxed some other structures of this formula and put them higher, and DFT didn't calculate them, so one may still be lower.", "At its size, the gap in r²SCAN is typically 20 to 40% too narrow, by our tests, and can be under half the real one."]}, "run_times": {"this_property": ["r²SCAN single point, 548 runs: from 52 s (40 atoms, 128 k-points) to 6.7 min (80 atoms, 64 k-points) on 16 vCPUs, summing to 30 h.", "r²SCAN DFPT permittivity and Born charges with their ground state (40 atoms, 72 k-points, further k-points of its own for the field's response): 3.5 min on 16 vCPUs (Intel Xeon).", "phonopy, phonon spectrum and thermal properties from given force constants (40 atoms): 22 s on 4 vCPUs (AMD EPYC).", "phonopy, phonon density of states from given force constants (40 atoms): 9 s on 4 vCPUs (AMD EPYC).", "phonopy, phonon dispersion from given force constants (40 atoms): 3 s on 4 vCPUs (AMD EPYC).", "Together these used 484 vCPU-hours."]}}